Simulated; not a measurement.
{"formula": "Sc3PdCu8", "space_group": "P3m1", "property": "optical response and colour of a metal", "method": {"name": "r²SCAN", "program": "dft", "known_error": "In our tests on 21 metals, its reflectance near 633 nm missed the measured one by 4 percentage points in the median, but by 19 to 28 in copper, TiN and AuAl₂, and in an earlier test by 38 in VN."}, "notes": ["The spectrum is that of independent particles, without local fields or spin–orbit coupling. The free electrons' damping isn't calculated, but taken as 0.1 eV. The transitions between bands are smeared by 0.1 eV, and their lifetimes, which would smooth peaks and dips, are left out.", "A reflectance is a flat surface's at normal incidence, and the colour is that of its mirror reflection in daylight. They and ε are means over polarisations. The film is free-standing and has that mean ε, and the sunlight is AM1.5G. The sphere is far smaller than the wavelength, and a value for a range is a mean over photon energy.", "r²SCAN puts the filled d bands of Cu too high, so any transitions from them begin too low, in a true metal by some tenths of an eV.", "The lowest plasmon is taken as the first energy at which ε₁ rises through zero with an ε₂ under 2, or under 5 if that zero is sharp. The strongest peak of energy loss can lie far higher. Over 8 eV ε₁ often grazes zero, so the plasmon can be many eV wide, and another zero could have counted. Its energy hasn't been tested against measurement."], "structure": {"cell": {"a": 4.915, "c": 8.09}, "sites": [["Sc", "1a", 0, 0, 0], ["Sc", "1a", 0, 0, 0.3955], ["Sc", "1b", "1/3", "2/3", 0.5582], ["Pd", "1b", "1/3", "2/3", 0.9095], ["Cu", "1c", "2/3", "1/3", 0.456], ["Cu", "1c", "2/3", "1/3", 0.962], ["Cu", "3d", 0.4968, 0.5032, 0.2105], ["Cu", "3d", 0.8336, 0.1664, 0.7121]], "relaxed_in": "r²SCAN", "starting_structure": "a calculated one from the Alexandria database"}, "values": {"unscreened_plasma_energy_of_free_electrons_eV": 3.18, "least_unscreened_plasma_energy_over_polarisations_eV": 2.7, "polarisation_of_plasmon_and_onset": "across c", "lowest_plasmon_eV": 9.88, "interband_onset_eV": null, "reflectance_percent": {"450 nm": 51, "550 nm": 51, "633 nm": 55, "650 nm": 55}, "permittivity_at_633_nm": {"ε1": -3.9, "ε2": 16}, "interband_ε2": {"0.5 eV": 102, "0.75 eV": 72, "1 eV": 42, "1.25 eV": 29, "1.5 eV": 18, "2 eV": 16, "3 eV": 11, "5 eV": 6.6}, "plasmonic_quality_−ε1/ε2_at_633_nm": 0.24, "colour_CIELAB": {"L*": 77, "a*": 3, "b*": 2, "C*": 4}, "sunlight_absorbed_by_an_opaque_piece_percent": 37, "daylight_through_a_10_nm_film_percent": 31, "width_of_hyperbolic_range_eV": 0.0, "absorption_of_a_small_sphere_in_water_um2_per_um3": {"400 to 700 nm": 20, "700 to 1350 nm": 5.4}, "mean_interband_ε2_from_800_to_2500_nm": 48}, "ground_state": {"method": "r²SCAN", "program": "dft", "energy_above_hull_meV_per_atom": 22, "magnetic_order": "none"}, "notes_on_the_results": {"notes": ["The free electrons' plasma energy is 3.18 eV (3.4 across c and 2.7 along c). The plasmon is given for light polarised across c, where the crystal conducts best. With the transitions between bands, the lowest plasmon lies at 9.88 eV, where that polarisation's ε₁ rises through zero and ε₂, with the free electrons' part, is 1.8.", "For light polarised across c, the ε₂ of the transitions between bands is already over 1 at 0.3 eV, the lowest energy that is looked at, so no onset is given. A clear window, in which it stays under 1 just above the plasmon, is looked for only where the plasmon lies under 5 eV.", "The absorption of a small sphere of it in water has no strong, clear peak between 0.5 and 5 eV, but rises to 81 μm² per μm³ by 5 eV. The sphere's plasmon needs ε₁ near −3.5 and a small ε₂."]}, "run_times": {"this_property": ["r²SCAN single point with independent-particle optics (12 atoms, 450 k-points, 177 bands, k·p interpolation between the k-points): 2.6 min on 4 vCPUs (AMD EPYC)."]}}